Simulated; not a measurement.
{"formula": "BaB2O4", "space_group": "R-3c", "property": "dielectric response", "method": {"name": "r²SCAN perturbation theory, at 0 K", "program": "dft", "known_error": "In our tests against measurements, in r²SCAN, electronic permittivities of main-group and closed-shell compounds were typically 4% too high (65 crystals), and static ones under 20 were 4% off (85, mostly measured at room temperature)."}, "notes": ["The indices and the reflectance, at normal incidence, hold well below the gap and above the vibrations, and the polarisability is by Clausius and Mossotti's relation. A single permittivity is a mean over directions, and the single index and the reflectance follow from the mean electronic permittivity. The principal indices are listed lowest first, and the birefringence is their spread.", "Tensors have x along a and y in the plane of a and b, and a Born tensor is that of the atom at its site's listed position, with a row for each direction of the field. An element's sites are numbered in the structure's order.", "The listed frequencies are harmonic, at Γ and transverse, with each degenerate set given once. Stability away from Γ wasn't calculated.", "The remaining notes are on the crystal's structure and ground state.", "A real form can lie above another if it is made at high pressure or temperature. DFT can also misrank two forms, as r²SCAN puts rutile above anatase, and hcp Co above bcc.", "The gap in r²SCAN is typically 20 to 30% too narrow, by our tests."], "values": {"static_permittivity": 6.94, "electronic_permittivity": 2.62, "ionic_permittivity": 4.32, "refractive_index": 1.62, "principal_refractive_indices": [1.54, 1.658, 1.658], "birefringence": 0.119, "reflectance_below_the_gap": 0.056, "electronic_polarisability_Å3_per_formula_unit": 8.35, "static_permittivity_tensor": [[7.43, 0, 0], [0, 7.43, 0], [0, 0, 5.96]], "electronic_permittivity_tensor": [[2.75, 0, 0], [0, 2.75, 0], [0, 0, 2.37]], "born_charges_e": [{"site": "Ba1", "mean": 2.66, "tensor": [[2.36, 0, 0], [0, 2.36, 0], [0, 0, 3.28]]}, {"site": "Ba2", "mean": 2.62, "tensor": [[2.84, 0, 0], [0, 2.84, 0], [0, 0, 2.19]]}, {"site": "B", "mean": 2.03, "tensor": [[2.38, -0.27, -0.02], [-0.35, 3.02, 0.05], [0.02, -0.04, 0.71]]}, {"site": "O1", "mean": -1.79, "tensor": [[-2.37, 0.25, -0.04], [0.25, -1.66, -0.15], [0.05, -0.22, -1.34]]}, {"site": "O2", "mean": -1.56, "tensor": [[-2.48, -0.49, 0.04], [-0.45, -1.57, 0.03], [0.02, 0.01, -0.64]]}], "infrared_active_frequencies_cm-1": [35, 81, 104, 117, 125, 134, 138, 146, 189, 201, 206, 227, 395, 398, 481, 482, 612, 633, 705, 711, 714, 773, 964, 965, 1118, 1252, 1261, 1406, 1407, 1505], "permittivity_that_each_adds": [0.0, 0.0, 0.63, 0.82, 0.1, 0.67, 0.0, 0.73, 0.03, 0.17, 0.02, 0.47, 0.06, 0.08, 0.0, 0.0, 0.0, 0.0, 0.0, 0.0, 0.07, 0.0, 0.01, 0.0, 0.0, 0.22, 0.01, 0.15, 0.04, 0.0], "other_optical_frequencies_cm-1": [44, 66, 76, 85, 94, 97, 104, 110, 115, 120, 121, 132, 136, 147, 155, 162, 212, 214, 220, 289, 294, 295, 397, 400, 478, 479, 605, 608, 614, 629, 632, 637, 685, 692, 744, 756, 760, 773, 775, 776, 969, 970, 1118, 1118, 1118, 1230, 1238, 1417, 1419, 1513, 1525, 1531], "highest_polar_longitudinal_frequency_cm-1": 1509}, "measured": ["The measured refractive index is 1.53, for light polarised along c, by grain immersion in white light, on a powder (Swanson et al., NBS Monograph 25, Section 4, 1966).", "An index that is measured with visible or near-infrared light lies above its long-wavelength limit, and the more so the nearer the light is to the gap.", "Measured: refractive index 1.6776 (α, single crystal, at 533 nm, in the basal plane).", "Measured: size of the birefringence 0.15 (α, single crystal, at 266 nm).", "Measured on BaB2O4 (β, R3c): static permittivity 6.7 (in the basal plane, constant stress).", "Measured on BaB2O4 (R3c): static permittivity 6.7 (single crystal, in the basal plane, low frequency).", "Measured on BaB2O4 (β, R3c): static permittivity 6.7 (single crystal, in the basal plane, unclamped)."], "structure": {"cell": {"a": 7.247, "c": 39.425}, "sites": [["Ba", "6a", 0, 0, 0.25], ["Ba", "12c", 0, 0, 0.1506], ["B", "36f", 0.0347, 0.2115, 0.4621], ["O", "36f", 0.0098, 0.2704, 0.7974], ["O", "36f", 0.0333, 0.2051, 0.5388]], "relaxed_in": "r²SCAN", "starting_structure": "a measured one from the Crystallography Open Database"}, "ground_state": {"method": "r²SCAN", "program": "dft", "energy_above_hull_meV_per_atom": 8, "magnetic_order": "none"}, "notes_on_the_results": {"notes": ["Of the 4.32 that the ions add to the mean permittivity, 0.82 comes from the vibration at 117 cm⁻¹ (kinetic energy 73% O and 17% Ba), 0.73 from that at 146 cm⁻¹ (75% O and 18% Ba) and 0.67 from that at 134 cm⁻¹ (75% O and 15% Ba). The lowest vibration that adds 0.1 or more is at 104 cm⁻¹ (52% O, 31% Ba and 17% B), and adds 0.63. The polar vibrations' mean frequency, weighted by what each adds and taken over inverse squares, is 143 cm⁻¹.", "The lowest optical vibration's kinetic energy is 59% Ba, 31% O and 10% B, and the highest one's 75% B and 25% O.", "The structure's symmetry forbids piezoelectricity.", "The remaining notes are on the crystal's structure and ground state.", "The crystal lies 8 meV per atom above another structure of this formula, one from our own calculations in space group P2_1/c."]}, "run_times": {"this_property": ["r²SCAN DFPT Γ-point phonons, permittivity and Born charges with their ground state (42 atoms, 25 k-points, further k-points of its own for the field's response): 2.0 min on 16 vCPUs (AMD EPYC)."]}}